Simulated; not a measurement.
{"series": "1.99 guests per nm² at the asymmetric 70° boundary (10 -6 -4 1)/(8 -6 -2 -9) of Ru (hcp)", "what_changes": "the guest", "about": "These values are gathered from the members' own records, and the series may have further members that aren't given here. A pair of members is compared in the methods that have both. The methods disagree on it if two put it in opposite orders, each by more than any stated margin, and it's otherwise too close to tell if one is within that margin. Signs are counted likewise. A percentage is null where the mean size is within the margin. Agreement between methods doesn't show that they're right.", "quantities": [{"quantity": "the added specific resistance at 300 K, in fΩ m²", "methods_and_checks": ["Plane-wave DFT, of one flat boundary in a small repeat, which r²SCAN relaxed from learned potentials' proposals. Clean, it has about 0.76 fΩ m² in r²SCAN. A resistance is from the Landauer transmission, and leaves out the perfect crystals' ballistic one. We found no usable measurement of what a known amount of an impurity adds to a boundary's resistance. On elemental metals' clean boundaries this method missed its lab check, as in earlier studies, since real polycrystals resisted up to several times as much. These energies haven't been compared with measurements."], "members": [{"member": "C", "note": "The host has changed its form, which the added resistance includes. With the guests taken out again, r²SCAN relaxes it to 0.50 eV a repeat above the clean form, where it has 0.734 fΩ m² against the clean form's 0.76. Fewer than two of the independent searches ended on a form that r²SCAN puts within 0.03 J/m² of this one, so a lower one may well exist.", "r²SCAN": -0.026, "PBEsol": -0.027, "LAK": -0.026}, {"member": "Cl", "note": "The host has changed its form, which the added resistance includes. With the guests taken out again, r²SCAN relaxes it to 0.79 eV a repeat above the clean form, where it has 0.845 fΩ m² against the clean form's 0.76.", "r²SCAN": 0.146, "PBEsol": 0.14, "LAK": 0.154}, {"member": "F", "note": "The host has changed its form, which the added resistance includes. With the guests taken out again, r²SCAN relaxes it to 2.70 eV a repeat above the clean form, where it has 0.87 fΩ m² against the clean form's 0.759.", "r²SCAN": 0.179, "PBEsol": 0.174, "LAK": 0.186}, {"member": "H", "r²SCAN": -0.005, "PBEsol": -0.007, "LAK": -0.004}, {"member": "N", "note": "Fewer than two of the independent searches ended on a form that r²SCAN puts within 0.03 J/m² of this one, so a lower one may well exist.", "r²SCAN": 0.012, "PBEsol": 0.009, "LAK": 0.016}, {"member": "O", "note": "The host has changed its form, which the added resistance includes. With the guests taken out again, r²SCAN relaxes it to 0.47 eV a repeat above the clean form, where it has 0.789 fΩ m² against the clean form's 0.76.", "r²SCAN": 0.032, "PBEsol": 0.027, "LAK": 0.037}, {"member": "S", "note": "The host has changed its form, which the added resistance includes. With the guests taken out again, r²SCAN relaxes it to 0.50 eV a repeat above the clean form, where it has 0.733 fΩ m² against the clean form's 0.76.", "r²SCAN": 0.031, "PBEsol": 0.03, "LAK": 0.033}], "agreement": {"margin": 0.01, "all methods": {"on_each_member's_sign": {"agree": 5, "disagree": 0, "too_close_to_tell": 2}, "on_each_pair's_order": {"agree": 20, "disagree": 0, "too_close_to_tell": 1}}, "PBEsol against r²SCAN": {"on_each_member's_sign": {"agree": 5, "disagree": 0, "too_close_to_tell": 2}, "on_each_pair's_order": {"agree": 20, "disagree": 0, "too_close_to_tell": 1}, "mean_difference": -0.00329, "mean_absolute_difference_as_percent_of_the_mean_size": 5.3, "mean_absolute_difference_in_changes_between_members_as_percent_of_their_mean_size": 2.8}, "LAK against r²SCAN": {"on_each_member's_sign": {"agree": 6, "disagree": 0, "too_close_to_tell": 1}, "on_each_pair's_order": {"agree": 20, "disagree": 0, "too_close_to_tell": 1}, "mean_difference": 0.00386, "mean_absolute_difference_as_percent_of_the_mean_size": 6.3, "mean_absolute_difference_in_changes_between_members_as_percent_of_their_mean_size": 4.2}}}, {"quantity": "the segregation energy from the bulk, in eV for each guest, which favours the boundary if negative", "methods_and_checks": ["Plane-wave DFT, of one flat boundary in a small repeat, which r²SCAN relaxed from learned potentials' proposals. Clean, it has about 0.76 fΩ m² in r²SCAN. A resistance is from the Landauer transmission, and leaves out the perfect crystals' ballistic one. We found no usable measurement of what a known amount of an impurity adds to a boundary's resistance. On elemental metals' clean boundaries this method missed its lab check, as in earlier studies, since real polycrystals resisted up to several times as much. These energies haven't been compared with measurements."], "members": [{"member": "C", "note": "The host has changed its form, which the added resistance includes. With the guests taken out again, r²SCAN relaxes it to 0.50 eV a repeat above the clean form, where it has 0.734 fΩ m² against the clean form's 0.76. Fewer than two of the independent searches ended on a form that r²SCAN puts within 0.03 J/m² of this one, so a lower one may well exist.", "r²SCAN": -1.58, "PBEsol": -1.62, "RPBE": -1.38}, {"member": "Cl", "note": "The host has changed its form, which the added resistance includes. With the guests taken out again, r²SCAN relaxes it to 0.79 eV a repeat above the clean form, where it has 0.845 fΩ m² against the clean form's 0.76.", "r²SCAN": -3.34, "PBEsol": -3.16, "RPBE": -3.05}, {"member": "F", "note": "The host has changed its form, which the added resistance includes. With the guests taken out again, r²SCAN relaxes it to 2.70 eV a repeat above the clean form, where it has 0.87 fΩ m² against the clean form's 0.759.", "r²SCAN": -3.1, "PBEsol": -3.1, "RPBE": -2.96}, {"member": "H", "r²SCAN": -0.41, "PBEsol": -0.38, "RPBE": -0.36}, {"member": "N", "note": "Fewer than two of the independent searches ended on a form that r²SCAN puts within 0.03 J/m² of this one, so a lower one may well exist.", "r²SCAN": -2.11, "PBEsol": -2.06, "RPBE": -1.94}, {"member": "O", "note": "The host has changed its form, which the added resistance includes. With the guests taken out again, r²SCAN relaxes it to 0.47 eV a repeat above the clean form, where it has 0.789 fΩ m² against the clean form's 0.76.", "r²SCAN": -2.72, "PBEsol": -2.8, "RPBE": -2.57}, {"member": "S", "note": "The host has changed its form, which the added resistance includes. With the guests taken out again, r²SCAN relaxes it to 0.50 eV a repeat above the clean form, where it has 0.733 fΩ m² against the clean form's 0.76.", "r²SCAN": -3.22, "PBEsol": -3.21, "RPBE": -2.96}], "agreement": {"margin": 0.1, "all methods": {"on_each_member's_sign": {"agree": 7, "disagree": 0}, "on_each_pair's_order": {"agree": 18, "disagree": 0, "too_close_to_tell": 3}}, "PBEsol against r²SCAN": {"on_each_member's_sign": {"agree": 7, "disagree": 0}, "on_each_pair's_order": {"agree": 19, "disagree": 0, "too_close_to_tell": 2}, "mean_difference": 0.0214, "mean_absolute_difference_as_percent_of_the_mean_size": 2.4, "mean_absolute_difference_in_changes_between_members_as_percent_of_their_mean_size": 7.6}, "RPBE against r²SCAN": {"on_each_member's_sign": {"agree": 7, "disagree": 0}, "on_each_pair's_order": {"agree": 18, "disagree": 0, "too_close_to_tell": 3}, "mean_difference": 0.18, "mean_absolute_difference_as_percent_of_the_mean_size": 7.6, "mean_absolute_difference_in_changes_between_members_as_percent_of_their_mean_size": 7.7}}}]}